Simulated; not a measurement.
{"series": "The resistance of the Σ3 (11-1)/(-1-15)[1-10] asymmetric tilt boundary in cubic conductors", "what_changes": "the conductor, and with it any crystal structure and the boundary's lowest form, such as which element lies on its plane", "about": "These values are gathered from the members' own records, and the series may have further members that aren't given here. A pair of members is compared in the methods that have both. The methods disagree on it if two put it in opposite orders, each by more than any stated margin, and it's otherwise too close to tell if one is within that margin. Signs are counted likewise. A percentage is null where the mean size is within the margin. Agreement between methods doesn't show that they're right.", "quantities": [{"quantity": "the specific resistance at 300 K, in fΩ m²", "methods_and_checks": [{"for": ["Cu (fcc)", "Ag (fcc)", "Al (fcc)", "Mo (bcc)", "Nb (bcc)", "Rh (fcc)"], "about": "Landauer transmission from plane-wave DFT, in r²SCAN, PBEsol and LAK (the meta-GGA of Lebeda, Aschebrock and Kümmel), across one flat, ordered boundary that r²SCAN relaxed from potentials' proposals. The resistance leaves out the perfect crystals' ballistic one. This method missed its lab check. As a share of what measured polycrystals show for each boundary crossed, which is itself uncertain by up to twofold, the median resistance of clean coincidence boundaries was about 90% in Al, 20% in Cu and 20% in Ni. Against less certain measurements it was about 50% in Au and 80% in Mo. Aluminium's coherent twin resisted 9 times as much as in its one measurement, in each of two programs. Earlier studies by this method missed too, as real boundaries in bulk metals resisted more than the calculated ones."}, {"for": ["Al3Sc (L12)", "NiAl (CsCl type)", "NiSi2 (fluorite)", "RhAl (CsCl type)", "RuAl (CsCl type)", "TiC (rock salt)", "TiN (rock salt)", "ZrN (rock salt)"], "about": "Landauer transmission from plane-wave DFT, in r²SCAN, PBEsol and LAK (the meta-GGA of Lebeda, Aschebrock and Kümmel), across one flat, ordered boundary that r²SCAN relaxed from potentials' proposals. The resistance leaves out the perfect crystals' ballistic one. We found no usable measurement of the resistance of a boundary or fault in such a compound. On elemental metals' clean boundaries this method missed its lab check, as in earlier studies, since real polycrystals resisted up to several times as much."}, {"for": ["Au (fcc)", "Ir (fcc)", "Ta (bcc)", "W (bcc)"], "about": "Landauer transmission from plane-wave DFT, in r²SCAN, PBEsol, LAK (the meta-GGA of Lebeda, Aschebrock and Kümmel) and PBEsol+SOC (with spin–orbit coupling), across one flat, ordered boundary that r²SCAN relaxed from potentials' proposals. The resistance leaves out the perfect crystals' ballistic one. This method missed its lab check. As a share of what measured polycrystals show for each boundary crossed, which is itself uncertain by up to twofold, the median resistance of clean coincidence boundaries was about 90% in Al, 20% in Cu and 20% in Ni. Against less certain measurements it was about 50% in Au and 80% in Mo. Aluminium's coherent twin resisted 9 times as much as in its one measurement, in each of two programs. Earlier studies by this method missed too, as real boundaries in bulk metals resisted more than the calculated ones."}, {"for": ["CoAl (CsCl type)"], "about": "The resistance leaves out the perfect crystals' ballistic one. We found no usable measurement of the resistance of a boundary or fault in such a compound. On elemental metals' clean boundaries this method missed its lab check, as in earlier studies, since real polycrystals resisted up to several times as much."}, {"for": ["HfN (rock salt)", "IrAl (CsCl type)", "TaC (rock salt)"], "about": "Landauer transmission from plane-wave DFT, in r²SCAN, PBEsol, LAK (the meta-GGA of Lebeda, Aschebrock and Kümmel) and PBEsol+SOC (with spin–orbit coupling), across one flat, ordered boundary that r²SCAN relaxed from potentials' proposals. The resistance leaves out the perfect crystals' ballistic one. We found no usable measurement of the resistance of a boundary or fault in such a compound. On elemental metals' clean boundaries this method missed its lab check, as in earlier studies, since real polycrystals resisted up to several times as much."}, {"for": ["Ni (fcc)"], "about": "The resistance leaves out the perfect crystals' ballistic one. In a magnet each spin's resistance is found alone, and the two are combined in parallel. This method missed its lab check. As a share of what measured polycrystals show for each boundary crossed, which is itself uncertain by up to twofold, the median resistance of clean coincidence boundaries was about 90% in Al, 20% in Cu and 20% in Ni. Against less certain measurements it was about 50% in Au and 80% in Mo. Aluminium's coherent twin resisted 9 times as much as in its one measurement, in each of two programs. Earlier studies by this method missed too, as real boundaries in bulk metals resisted more than the calculated ones."}, {"for": ["Pd (fcc)"], "about": "The resistance leaves out the perfect crystals' ballistic one. This method missed its lab check. As a share of what measured polycrystals show for each boundary crossed, which is itself uncertain by up to twofold, the median resistance of clean coincidence boundaries was about 90% in Al, 20% in Cu and 20% in Ni. Against less certain measurements it was about 50% in Au and 80% in Mo. Aluminium's coherent twin resisted 9 times as much as in its one measurement, in each of two programs. Earlier studies by this method missed too, as real boundaries in bulk metals resisted more than the calculated ones."}, {"for": ["Pt (fcc)"], "about": "The resistance leaves out the perfect crystals' ballistic one. This method missed its lab check. As a share of what measured polycrystals show for each boundary crossed, which is itself uncertain by up to twofold, the median resistance of clean coincidence boundaries was about 90% in Al, 20% in Cu and 20% in Ni. Against less certain measurements it was about 50% in Au and 80% in Mo. Aluminium's coherent twin resisted 9 times as much as in its one measurement, in each of two programs. Earlier studies by this method missed too, as real boundaries in bulk metals resisted more than the calculated ones."}], "members": [{"member": "Cu (fcc)", "note": "A lower candidate was set aside, since its grains had distorted to their middles or its relaxation hadn't ended.", "r²SCAN": 0.12, "PBEsol": 0.12, "LAK": 0.122}, {"member": "Ag (fcc)", "note": "Few or none of the search's random starts led straight to this form, so a lower one may well exist. A lower candidate was set aside, since its grains had distorted to their middles or its relaxation hadn't ended. The bicrystal in which it was searched was distorted even in its grains' middles, so thicker grains may have another form. Most of that bicrystal's atoms fit neither grain, so this is a wide layer, whose form may depend on the cell.", "r²SCAN": 0.146, "PBEsol": 0.162, "LAK": 0.137}, {"member": "Al (fcc)", "r²SCAN": 0.239, "PBEsol": 0.221, "LAK": 0.243}, {"member": "Al3Sc (L12)", "r²SCAN": 2.16, "PBEsol": 2.11, "LAK": 2.18}, {"member": "Au (fcc)", "note": "A lower candidate was set aside, since its grains had distorted to their middles or its relaxation hadn't ended.", "r²SCAN": 0.236, "PBEsol": 0.25, "LAK": 0.221, "PBEsol+SOC": 0.273}, {"member": "CoAl (CsCl type)"}, {"member": "HfN (rock salt)", "note": "In the transmission's longer slab r²SCAN leaves a force of 0.25 eV/Å on a relaxed atom.", "r²SCAN": 1.82, "PBEsol": 1.75, "LAK": 1.88, "PBEsol+SOC": 1.75}, {"member": "Ir (fcc)", "r²SCAN": 0.502, "PBEsol": 0.497, "LAK": 0.517, "PBEsol+SOC": 0.532}, {"member": "IrAl (CsCl type)", "note": "In r²SCAN, PBEsol, LAK and PBEsol+SOC: a crystal's potential in the slab strays from its bulk's by over 0.15 eV somewhere, so the slab may be too short. In the transmission's longer slab r²SCAN leaves a force of 0.25 eV/Å on a relaxed atom.", "r²SCAN": 8.67, "PBEsol": 7.74, "LAK": 10.5, "PBEsol+SOC": 9.35}, {"member": "Mo (bcc)", "r²SCAN": 0.754, "PBEsol": 0.736, "LAK": 0.777}, {"member": "Nb (bcc)", "note": "In the transmission's longer slab r²SCAN leaves a force of 0.12 eV/Å on a relaxed atom.", "r²SCAN": 0.45, "PBEsol": 0.437, "LAK": 0.464}, {"member": "Ni (fcc)"}, {"member": "NiAl (CsCl type)", "r²SCAN": 0.522, "PBEsol": 0.499, "LAK": 0.552}, {"member": "NiSi2 (fluorite)", "r²SCAN": 3.09, "PBEsol": 2.57, "LAK": 3.58}, {"member": "Pd (fcc)"}, {"member": "Pt (fcc)"}, {"member": "Rh (fcc)", "r²SCAN": 0.344, "PBEsol": 0.355, "LAK": 0.329}, {"member": "RhAl (CsCl type)", "note": "In r²SCAN, PBEsol and LAK: a crystal's potential in the slab strays from its bulk's by over 0.15 eV somewhere, so the slab may be too short.", "r²SCAN": 3.97, "PBEsol": 3.81, "LAK": 4.28}, {"member": "RuAl (CsCl type)", "r²SCAN": 1.11, "PBEsol": 1.06, "LAK": 1.17}, {"member": "Ta (bcc)", "note": "In the transmission's longer slab r²SCAN leaves a force of 0.11 eV/Å on a relaxed atom.", "r²SCAN": 0.476, "PBEsol": 0.461, "LAK": 0.502, "PBEsol+SOC": 0.47}, {"member": "TaC (rock salt)", "note": "In the transmission's longer slab r²SCAN leaves a force of 0.37 eV/Å on a relaxed atom.", "r²SCAN": 2.79, "PBEsol": 2.69, "LAK": 2.83, "PBEsol+SOC": 2.66}, {"member": "TiC (rock salt)", "note": "In the transmission's longer slab r²SCAN leaves a force of 0.20 eV/Å on a relaxed atom.", "r²SCAN": 30.7, "PBEsol": 26.4, "LAK": 33.2}, {"member": "TiN (rock salt)", "note": "Few or none of the search's random starts led straight to this form, so a lower one may well exist. In the transmission's longer slab r²SCAN leaves a force of 0.18 eV/Å on a relaxed atom.", "r²SCAN": 1.83, "PBEsol": 1.83, "LAK": 1.83}, {"member": "W (bcc)", "r²SCAN": 1.21, "PBEsol": 1.13, "LAK": 1.46, "PBEsol+SOC": 1.35}, {"member": "ZrN (rock salt)", "note": "Few or none of the search's random starts led straight to this form, so a lower one may well exist. In the transmission's longer slab r²SCAN leaves a force of 0.27 eV/Å on a relaxed atom.", "r²SCAN": 1.9, "PBEsol": 1.85, "LAK": 1.92}]}]}